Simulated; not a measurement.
{"formula": "C13H11ClCuN3", "space_group": "Cmc2_1", "property": "Bader charges", "method": {"name": "r²SCAN+rVV10, with Bader's analysis of the density", "program": "our DFT code", "known_error": "In our tests on over 100 crystals, our DFT code's and VASP's mean charges of an element differed by 0.01 e in the median, and by about 0.3 e at most, in perchlorates, where our DFT code's match a calculation with all the electrons."}, "notes": ["Sites are numbered by element in the order of the structure's list, and are given only where an element's atoms differ by 0.05 e or more.", "A Bader charge is not an oxidation state: in a salt it's usually smaller, and in an alloy it also counts how the atoms share the space.", "Our own script averages the atoms' charges, and gives any maximum of the density on a bond between two like atoms of a non-metal or metalloid to those atoms.", "The remaining notes are on the crystal's structure and ground state.", "r²SCAN binds monovalent Cu in halides too weakly against divalent Cu and the metal, by 0.3 to 0.5 eV for each Cu atom in our tests against measurement. So it makes the real CuCl, CuBr and CuI unstable, and halides with less Cu too stable.", "r²SCAN+rVV10 puts Cu's and Ag's filled d levels too high, so such a compound's gap is typically 0.6 to 1.1 eV too narrow, and can close."], "structure": {"cell": {"a": 13.833, "b": 11.519, "c": 7.121}, "sites": [["Cu", "4a", 0, 0.1105, 0.0022], ["C", "4a", 0, 0.4906, 0.2332], ["C", "8b", 0.0852, 0.3202, 0.1176], ["C", "8b", 0.0874, 0.4351, 0.196], ["C", "8b", 0.1724, 0.263, 0.0785], ["C", "8b", 0.1789, 0.4867, 0.2321], ["C", "8b", 0.2371, 0.0699, 0.6915], ["C", "8b", 0.2392, 0.1837, 0.6115], ["N", "4a", 0, 0.2661, 0.0797], ["N", "8b", 0.1537, 0.2384, 0.5751], ["H", "4a", 0, 0.4219, 0.7903], ["H", "8b", 0.0964, 0.1861, 0.5489], ["H", "8b", 0.157, 0.3093, 0.4917], ["H", "8b", 0.1699, 0.1766, 0.0172], ["H", "8b", 0.1676, 0.0297, 0.7197], ["H", "8b", 0.1805, 0.4268, 0.7925], ["Cl", "4a", 0, 0.054, 0.3749]], "relaxed_in": "r²SCAN+rVV10", "starting_structure": "a measured one from the Crystallography Open Database"}, "values": {"mean_charges_e": {"Cu": 0.6, "C": 0.12, "N": -1.27, "H": 0.2, "Cl": -0.66}, "charges_of_unlike_sites_e": {"C1": -0.04, "C2": 0.49, "C3": -0.02, "C4": -0.02, "C5": -0.05, "C6": -0.05, "C7": 0.48, "N1": -1.31, "N2": -1.24, "H1": 0.08, "H2": 0.45, "H3": 0.42, "H4": 0.05, "H5": 0.08, "H6": 0.08}, "mean_basin_volumes_Å3": {"Cu": 18.1, "C": 10.1, "N": 15.6, "H": 5.1, "Cl": 29.7}}, "ground_state": {"method": "r²SCAN+rVV10", "program": "our DFT code", "energy_above_hull_meV_per_atom": 166, "magnetic_order": "none"}, "notes_on_the_results": {"notes": ["The remaining notes are on the crystal's structure and ground state.", "Its volume ends 5% smaller than in the measured structure from which it began. The calculation leaves out thermal and zero-point expansion."]}, "run_times": {"this_property": ["Our DFT code, r²SCAN+rVV10 single point with Bader charges (58 atoms, 64 k-points): 46 s on 16 vCPUs (AMD EPYC)."]}}